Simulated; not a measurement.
{"formula": "Ni3B", "space_group": "P2_1/m", "property": "orbital make-up of the electronic states", "method": {"name": "r²SCAN, with Löwdin's projections of the states", "program": "our DFT code", "known_error": "In our tests on 61 crystals, our DFT code and VASP agreed within 0.05 eV on a centre and 1 point on a share nine times in ten, but another choice of orbitals often changes a share by 10 to 60% of itself, and typically moves a centre by 0.1 eV, or by 0.3 for an early metal's d and 0.7 for a metal's p."}, "notes": ["Our DFT code projects the states on free atoms' orbitals, made orthogonal by Löwdin's method, and our own script averages over energy, so counts and shares are approximate.", "A shell's centre is the mean energy of the middle 80% of its filled states, over all its element's atoms, and its marks are the means around their 10% and 90% points. Its count includes its share of the bonds, so a formally empty shell has one too.", "Energies are from the Fermi level, and states are counted down to −12 eV, or −17 for B 2p. A shell may have gaps between its marks, so its centre is a mean and needn't be a level. Weight in a distant band can pull a mark far out, and the centre too.", "Densities of states are of both spins, and are converged to about 5%, except beside narrow peaks and in dips. Those at the Fermi level are averaged over about 0.1 eV, so beside a steep edge they take in its tail.", "The rest of the states lies in shells that aren't named, such as most elements' outer s, or in no orbital, as between the atoms. Most metals' empty p shells aren't projected on, so their neighbours' counts and shares take in part of that weight."], "values": {"filled_shells": {"Ni 3d": {"electrons_per_atom": 8.8, "centre_eV": -2.09, "lower_mark_eV": -4.3, "upper_mark_eV": -0.5}, "B 2p": {"electrons_per_atom": 2.7, "centre_eV": -4.86, "lower_mark_eV": -7.4, "upper_mark_eV": -2.2}}, "states_at_the_fermi_level_per_eV_per_atom": 0.55, "mean_states_per_eV_per_atom_in_ranges_from_the_fermi_level": {"−1.5 to 0 eV": 1.7, "−0.3 to 0 eV": 0.72, "0 to 0.3 eV": 0.49, "0 to 1.5 eV": 0.38}, "shares_at_the_fermi_level_percent": {"Ni 3d": 82, "B 2p": 8, "the rest": 10}, "states_at_the_fermi_level_per_eV_per_atom_of_its_element": {"Ni 3d": 0.61, "B 2p": 0.17}}, "structure": {"cell": {"a": 4.859, "b": 2.675, "c": 5.844, "beta": 101.23}, "sites": [["Ni", "2e", 0.0789, 0.25, 0.3372], ["Ni", "2e", 0.2591, 0.25, 0.9593], ["Ni", "2e", 0.5997, 0.25, 0.3611], ["B", "2e", 0.6815, 0.25, 0.7812]], "relaxed_in": "r²SCAN", "starting_structure": "a calculated one from the Alexandria database"}, "ground_state": {"method": "r²SCAN", "program": "our DFT code", "energy_above_hull_meV_per_atom": 87, "magnetic_order": "none"}, "notes_on_the_results": {"notes": ["Within 1.5 eV of the Fermi level the density of states, per eV and atom and averaged over about 0.1 eV, is highest (2.54) at −0.55 eV. Within 1.5 eV of the Fermi level it is lowest (0.27) at the upper end of that range.", "The remaining notes are on the crystal's structure and ground state.", "The crystal lies 87 meV per atom above another structure of this formula, a measured one (COD 8102955) in space group Pnma."]}, "run_times": {"this_property": ["Our DFT code, r²SCAN single point with density of states (8 atoms, 624 k-points, 4,032-point k-mesh for the density of states): 29 s on 16 vCPUs (AMD EPYC)."]}}